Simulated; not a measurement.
{"formula": "Fe2NbSe3", "space_group": "P2_1/m", "property": "relaxed structure and formation energy", "method": {"name": "r²SCAN+rVV10", "program": "dft", "known_error": "On layered crystals in our tests, it missed measured formation enthalpies by 0.08 eV per atom and volumes by 1.9% on average. Its competing phases and elements may have used any of our builds. Put on one zero, their energies agreed within 0.13 meV per atom in nine of ten, but about one magnetic run in fifty ended in another state."}, "notes": ["The hull is built from a list of measured and predicted phases of these elements, in the same method. Most of those were relaxed by a learned potential and then loosely by DFT, which in a few left the potential's cell as it was.", "In our tests the cohesive energies of 22 transition metals missed by 0.4 eV per atom on average, and a compound carries its elements' errors in proportion.", "The states at the Fermi level are averaged over about 0.1 eV.", "A label such as Fe1 counts that element's sites, in the structure's order.", "The formation energy is relative to ferromagnetic bcc Fe, bcc Nb and trigonal Se.", "Our list of phases has no other structure of this formula, so none was compared.", "Without a U, r²SCAN+rVV10 can turn an insulating sulfide or selenide with moments into a metal, as r²SCAN did GaV₄S₈ in our tests, though most such metals had no gap in HSE06 either.", "r²SCAN+rVV10 can give a metal moments that are too large, or that the real one lacks, and can choose the wrong order.", "r²SCAN puts the magnetic metals Cr, Fe and Co too low in energy beside many of their compounds, so this crystal's energy above the hull may be too high."], "caution": "Some of these results are doubtful; see the notes after them.", "structure": {"cell": {"a": 7.283, "b": 3.529, "c": 9.811, "beta": 103.02}, "sites": [["Fe", "2e", 0.0463, 0.25, 0.4336], ["Fe", "2e", 0.5909, 0.25, 0.085], ["Nb", "2e", 0.2503, 0.25, 0.7133], ["Se", "2e", 0.5973, 0.25, 0.8352], ["Se", "2e", 0.7119, 0.25, 0.4872], ["Se", "2e", 0.9325, 0.25, 0.1741]], "relaxed_in": "r²SCAN+rVV10", "before_relaxation": {"source": "a calculated one from the Alexandria database", "space_group": "P2_1/m", "cell": {"a": 7.448, "b": 3.674, "c": 9.701, "beta": 106.99}, "sites": [["Fe", "2e", 0.032, 0.25, 0.4253], ["Fe", "2e", 0.584, 0.25, 0.0833], ["Nb", "2e", 0.2102, 0.25, 0.7092], ["Se", "2e", 0.569, 0.25, 0.8262], ["Se", "2e", 0.7636, 0.25, 0.5076], ["Se", "2e", 0.9321, 0.25, 0.1631]]}}, "values": {"formation_energy_eV_per_atom": -0.564, "energy_above_hull_meV_per_atom": 85, "cohesive_energy_eV_per_atom": 4.69, "band_gap_eV": 0.0, "states_at_fermi_level_per_eV_per_atom": 0.18, "unenhanced_sommerfeld_coefficient_mJ_per_K2_per_mol_of_atoms": 0.42, "density_g_per_cm3": 5.97, "volume_Å3_per_atom": 20.47, "magnetic_order": "ferrimagnetic", "kind_of_order_is_decided_in_this_method": false, "net_moment_μB_per_formula_unit": 4.89, "dimensions_of_bonding": 2, "is_polar": false, "nearest_neighbours_Å": {"Fe–Fe": 2.38, "Fe–Se": 2.44, "Nb–Se": 2.54}, "neighbours": {"Fe1": "2 Fe at 2.38 Å, 4 Se (3 at 2.49 and 1 at 2.60 Å) and 3 Nb (1 at 2.81 and 2 at 2.91 Å)", "Fe2": "4 Se (1 at 2.44, 1 at 2.46 and 2 at 2.47 Å), 2 Fe at 2.58 Å and 2 Nb at 2.71 Å [FeSe₄ tetrahedron, angles 91 to 119°]", "Nb": "5 Se (1 at 2.54, 2 at 2.60 and 2 at 2.70 Å) and 5 Fe (2 at 2.71, 1 at 2.81 and 2 at 2.91 Å)", "Se1": "3 Fe (1 at 2.46 and 2 at 2.47 Å) and 1 Nb at 2.54 Å", "Se2": "3 Fe (2 at 2.49 and 1 at 2.60 Å) and 2 Nb at 2.70 Å", "Se3": "2 Fe at 2.44 and 2.49 Å and 2 Nb at 2.60 Å"}, "shortest_distances_of_other_pairs_Å": {"Nb–Nb": 3.53}, "lowest_mixture_of_other_formulas": [{"formula": "FeNb4Se8", "space_group": "P6_3/mmc", "share_of_atoms": 0.542, "formation_energy_eV_per_atom": -0.964, "structure_is_from": "the Materials Project"}, {"formula": "FeSe", "space_group": "P4/nmm", "share_of_atoms": 0.333, "formation_energy_eV_per_atom": -0.382, "structure_is_from": "the Materials Project"}, {"formula": "Fe", "share_of_atoms": 0.125}], "energy_above_that_mixture_meV_per_atom": 85}, "notes_on_the_results": {"notes": ["DFT reaches this structure both by itself and after a learned potential has taken the relaxation's first steps. No distortion of lower symmetry was looked for, except any that an order of spins or orbitals brings, so the crystal may be unstable against one.", "Through its 4 Se, Fe1 shares edges with 2 Fe and 3 Nb, and corners with 3 Fe (Fe–Se–Fe 90 to 116°) and 2 Nb. Through its 4 Se, Fe2 shares edges with 2 Fe and 2 Nb, and corners with 3 Fe (Fe–Se–Fe 91 to 116°) and 1 Nb. Through its 5 Se, Nb shares edges with 5 Fe and 2 Nb, and corners with 3 Fe.", "The strongest bonds, judged by their lengths, form layers, and the shortest contact between those is Se–Se at 3.61 Å.", "The magnetic order is undecided, since the lowest states are too close to rank with confidence.", "It has no gap, as the valence and conduction bands overlap, by at least 0.45 eV."]}, "run_times": {"relaxation_and_ground_state": ["The learned potential PET-OMat, first guess at the structure, which DFT may not use (12 atoms): 12 s on 4 vCPUs (AMD EPYC).", "r²SCAN+rVV10 single point, 2 runs (12 atoms, spin-polarised): 1.8 min (36 k-points) and 1.9 min (40 k-points) on 4 vCPUs (Intel Xeon).", "r²SCAN+rVV10 single point (12 atoms, 180 k-points, spin-polarised, light settings): 43 s on 16 vCPUs (Intel Xeon).", "r²SCAN+rVV10 relaxation, 14 runs (spin-polarised): from 21 s (12 atoms, 144 k-points, 2 steps) to 2.9 min (24 atoms, 72 k-points, 9 steps) on 16 vCPUs, summing to 18 min.", "r²SCAN+rVV10 single point, 34 runs (light settings): from 8 s (12 atoms, 180 k-points) to 87 s (24 atoms, 108 k-points, spin-polarised) on 16 vCPUs, summing to 22 min.", "r²SCAN+rVV10 single point with band energies, 3 runs (12 atoms, 384 k-points, spin-polarised): from 40 s (bands at 15 k-points) to 91 s (bands at 270 k-points) on 16 vCPUs (Intel Xeon), summing to 3.0 min.", "Together these used 12 vCPU-hours."]}}